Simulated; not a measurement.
{"material": "YSe on GaN(000-1)", "family": "contacts to nitride semiconductors", "design": {"semiconductor": "GaN", "face": "(000-1)", "contact": "YSe"}, "name": "YSe on GaN(000-1)", "semiconductor": "GaN", "semiconductor_face": "(000-1)", "contact": "YSe", "contact_structure": "relaxed from COD 1538958", "contact_space_group": "Fm-3m", "spin": "none, so any magnetic order is left out", "terminating_element": null, "segregated_element": null, "method": "Periodic cells of alternating semiconductor and contact, each with two interfaces and its own orientation of the contact, which takes the strain. The learned potential PET-MAD chose each cell's endings and arrangement. Our DFT code then relaxed all but the semiconductor's middle in r²SCAN (PAW, 480 eV). A barrier joins r²SCAN's Fermi level to the bulk's HSE06 band edges through the electrostatic potential in that middle, with spin–orbit coupling in the valence edge. It is the named face's, and the interface energy is the mean of that face's and the opposite one's. The interface energy is against the bulk semiconductor and the strained contact, whose strain energy is the learned potential's, at the chemical potentials given, which are in the middle of any range that is left free, and against the pure element for any added atoms. That with no reservoir has each cell at the potentials that favour it least, of those that the two crystals allow. A relaxation has settled once its forces are under 0.12 eV/Å and the next step promises under 0.03 eV, or once they are under 0.35 eV/Å and two steps have gained under 0.03 eV.", "check_against_measurements": {"summary": "This method failed its comparison with measurements on such contacts. Against published electron barriers of 13 contacts on GaN and AlN, it was 1.16 eV off (root mean square), though studies of n-type and p-type layers differ by more than that among themselves. Within one study, the difference between two contacts was 1.00 eV off, which is worse than the 0.42 eV of predicting none. AlGaN₂, BN, most compounds and interface energies are unchecked. That comparison came before the search was made to favour stoichiometric faces, and a rerun of most of its cases was still worse than predicting none. The calculated gaps of GaN and AlN are 3.15 and 5.61 eV, against a measured 3.43 (Liu et al., MRS Proceedings) and 6.02 (Physical Review B 82, 075208, 2010). So these values are this method's, and aren't known to be a real contact's.", "properties": {}}, "notes": ["with one cell, the barrier is that of the arrangement found, and another search could give a different one", "on this polar face the barrier is rough, as the potential's slope in the semiconductor's middle is followed in a straight line to the face", "every interface is clean and at 0 K; the search lets the outer 3 to 4 Å of each crystal mix, which for a reactive metal can take up most or all of the contact, as that may be only 11 Å thick", "the search is short and can miss the lowest arrangement, and the barriers have no image lowering or band bending", "the k-mesh is shifted to leave out the zone's centre, so states at a band's very edge aren't sampled; a negative barrier means that the Fermi level lies in the band, and its size is rough", "VASP supplied the band edges' small steps from the k-mesh to the true extrema, and the spin–orbit shift", "in choosing the cells, any more or less N than a stoichiometric face has was priced at whichever end of the semiconductor's range of chemical potentials favours it least", "the search could add or remove outer atoms, so the element that meets the contact needn't be the one that usually ends this face"], "caution": "Some of these results are doubtful; see the notes after them.", "electron_barrier_eV": 0.13, "hole_barrier_eV": 3.02, "hse06_band_gap_eV": 3.15, "interface_energy_J_per_m2": 0.57, "interface_energy_with_no_reservoir_J_per_m2": 1.35, "values_are": "means over the cells", "cells_without_a_result": 0, "barrier_standard_error_eV": 0.27, "barrier_standard_error_is": "from the 0.27 eV by which such a contact's cells usually scatter", "chemical_potentials_against_the_elements_eV": {"Ga": -0.65, "N": -0.65, "Y": -2.03, "Se": -2.03}, "cells": [{"contact_face": "(111)", "contact_strains_percent": [3.6, 3.6], "area_angstrom2": 61.6, "formula": "Ga56N59Se17Y19", "electron_barrier_eV": 0.13, "hole_barrier_eV": 3.02, "interface_energy_J_per_m2": 0.57, "rough_electron_barrier_at_the_opposite_face_eV": 1.27, "k_mesh": [4, 4, 1], "largest_force_eV_per_angstrom": 0.251, "relaxation_settled": false, "thickest_mixed_layer_angstrom": 0.0, "contact_atoms": 36, "contact_atoms_over_3.6_angstrom_from_the_semiconductors": 27, "structure_from_the_learned_potential": {"lattice_angstrom": [[6.377, 5.523, 0.0], [-7.971, 2.761, 0.0], [-2.089, 0.144, 37.093]], "species": ["Y", "Y", "Y", "Y", "Se", "Se", "Se", "Se", "Y", "Y", "Y", "Y", "N", "Se", "N", "N", "Ga", "Ga", "Ga", "N", "N", "N", "Ga", "N", "N", "N", "Ga", "Ga", "Ga", "N", "Ga", "Ga", "Ga", "Ga", "Ga", "Ga", "Ga", "N", "N", "N", "N", "N", "N", "N", "Ga", "Ga", "Ga", "Ga", "Ga", "Ga", "Ga", "N", "N", "N", "N", "N", "N", "N", "Ga", "Ga", "Ga", "Ga", "Ga", "Ga", "Ga", "N", "N", "N", "N", "N", "N", "N", "Ga", "Ga", "Ga", "Ga", "Ga", "Ga", "Ga", "N", "N", "N", "N", "N", "N", "N", "Ga", "Ga", "Ga", "Ga", "Ga", "Ga", "Ga", "N", "N", "N", "N", "N", "N", "N", "Ga", "Ga", "Ga", "Ga", "Ga", "Ga", "Ga", "N", "N", "N", "N", "N", "N", "N", "Ga", "Ga", "Ga", "Ga", "Ga", "Ga", "Ga", "N", "N", "N", "N", "N", "N", "N", "Y", "Y", "Y", "Se", "Se", "Se", "Se", "Y", "Y", "Y", "Y", "Se", "Se", "Se", "Se", "Y", "Y", "Y", "Y", "Se", "Se", "Se", "Se"], "cartesian_positions_angstrom": [[2.096, 5.433, -14.863], [-1.143, 2.575, -14.888], [-5.108, 3.944, -14.901], [-1.871, 6.883, -14.726], [-2.715, 4.519, -13.173], [4.379, 5.91, -13.156], [1.25, 3.009, -13.25], [0.591, 7.217, -13.122], [1.639, 4.891, -11.019], [-1.484, 2.643, -11.074], [-2.444, 5.749, -10.378], [-5.12, 4.115, -11.151], [3.237, 3.448, -10.245], [0.288, 0.458, -10.21], [-0.31, 4.241, -10.17], [-3.218, 3.655, -10.144], [-0.041, 3.793, -8.271], [3.157, 3.678, -8.288], [-3.237, 3.596, -8.217], [-1.589, 2.76, -7.556], [1.546, 2.798, -7.58], [-3.17, 5.509, -7.625], [-1.58, 0.88, -7.806], [3.195, 5.479, -7.522], [-4.823, 2.765, -7.523], [0.077, 5.525, -7.412], [1.598, 6.473, -8.519], [-1.527, 6.443, -7.462], [-6.449, 3.674, -7.991], [0.001, 0.016, -7.242], [-4.786, 2.734, -5.555], [-3.246, 5.492, -5.501], [-1.593, 2.792, -5.525], [0.083, 5.487, -5.46], [0.006, 0.044, -5.31], [1.584, 2.774, -5.567], [3.171, 5.508, -5.541], [-6.34, 3.706, -4.878], [3.172, 3.677, -4.91], [-3.2, 3.671, -4.916], [-1.599, 6.412, -4.934], [-1.628, 0.946, -4.883], [0.004, 3.658, -4.883], [1.621, 6.448, -4.872], [-6.377, 3.682, -2.917], [3.188, 3.682, -2.917], [-3.188, 3.682, -2.917], [-1.594, 6.443, -2.917], [-1.594, 0.92, -2.917], [0.0, 3.682, -2.917], [1.594, 6.443, -2.917], [-4.783, 2.761, -2.277], [-3.188, 5.522, -2.277], [-1.594, 2.761, -2.277], [0.0, 5.522, -2.277], [0.0, 0.0, -2.277], [1.594, 2.761, -2.277], [3.188, 5.522, -2.277], [-4.783, 2.761, -0.32], [-3.188, 5.522, -0.32], [-1.594, 2.761, -0.32], [0.0, 5.522, -0.32], [0.0, 0.0, -0.32], [1.594, 2.761, -0.32], [3.188, 5.522, -0.32], [-6.377, 3.682, 0.32], [3.188, 3.682, 0.32], [-3.188, 3.682, 0.32], [-1.594, 6.443, 0.32], [-1.594, 0.92, 0.32], [0.0, 3.682, 0.32], [1.594, 6.443, 0.32], [-6.377, 3.682, 2.277], [3.188, 3.682, 2.277], [-3.188, 3.682, 2.277], [-1.594, 6.443, 2.277], [-1.594, 0.92, 2.277], [0.0, 3.682, 2.277], [1.594, 6.443, 2.277], [-4.783, 2.761, 2.917], [-3.188, 5.522, 2.917], [-1.594, 2.761, 2.917], [0.0, 5.522, 2.917], [0.0, 0.0, 2.917], [1.594, 2.761, 2.917], [3.188, 5.522, 2.917], [-4.786, 2.757, 4.862], [-3.179, 5.525, 4.862], [-1.586, 2.765, 4.858], [0.001, 5.526, 4.859], [-0.002, -0.003, 4.858], [1.591, 2.772, 4.862], [3.186, 5.532, 4.858], [-6.386, 3.686, 5.498], [3.195, 3.691, 5.498], [-3.185, 3.675, 5.498], [-1.584, 6.445, 5.532], [-1.594, 0.923, 5.516], [-0.004, 3.693, 5.531], [1.589, 6.437, 5.531], [-6.398, 3.698, 7.422], [3.21, 3.698, 7.422], [-3.188, 3.661, 7.422], [-1.594, 0.924, 7.445], [1.564, 6.43, 7.474], [0.0, 3.72, 7.474], [-1.564, 6.429, 7.474], [1.61, 2.782, 8.05], [-3.182, 5.504, 8.05], [-4.806, 2.771, 8.051], [3.197, 5.542, 8.128], [-1.586, 2.75, 8.128], [6.359, 5.526, 8.128], [0.0, 5.526, 8.237], [1.669, 2.824, 9.946], [-3.176, 5.435, 9.947], [-4.867, 2.803, 9.947], [3.116, 5.538, 10.037], [-1.548, 2.827, 10.037], [-1.563, 8.222, 10.038], [0.002, 5.529, 10.292], [3.237, 3.695, 10.678], [-3.205, 3.641, 10.682], [-6.406, 3.726, 10.68], [0.064, 3.603, 10.795], [-1.698, 6.435, 10.794], [1.636, 6.546, 10.794], [-1.593, 0.924, 11.145], [4.641, 4.248, 12.314], [0.393, 1.902, 12.321], [-3.425, 2.155, 12.321], [-4.797, 4.615, 14.12], [-1.0, 3.234, 14.388], [-1.507, 7.544, 14.4], [2.469, 5.832, 14.402], [-5.509, 2.343, 15.95], [-2.463, 5.128, 15.948], [1.558, 3.61, 15.948], [-1.606, 0.939, 16.05], [-0.013, 5.538, 17.45], [3.938, 4.146, 17.528], [-3.189, 2.817, 17.538], [0.81, 1.373, 17.54], [-4.79, 4.624, 19.117], [-0.788, 3.265, 19.12], [-1.608, 7.347, 19.108], [2.362, 5.996, 19.102], [-2.432, 5.096, 20.76], [1.622, 3.698, 20.752], [-5.592, 2.316, 20.664], [-1.611, 0.93, 20.689]]}, "structure_relaxed_in_r2scan": {"lattice_angstrom": [[6.377, 5.523, 0.0], [-7.971, 2.761, 0.0], [-2.179, 0.323, 37.058]], "species": ["Y", "Y", "Y", "Y", "Se", "Se", "Se", "Se", "Y", "Y", "Y", "Y", "N", "Se", "N", "N", "Ga", "Ga", "Ga", "N", "N", "N", "Ga", "N", "N", "N", "Ga", "Ga", "Ga", "N", "Ga", "Ga", "Ga", "Ga", "Ga", "Ga", "Ga", "N", "N", "N", "N", "N", "N", "N", "Ga", "Ga", "Ga", "Ga", "Ga", "Ga", "Ga", "N", "N", "N", "N", "N", "N", "N", "Ga", "Ga", "Ga", "Ga", "Ga", "Ga", "Ga", "N", "N", "N", "N", "N", "N", "N", "Ga", "Ga", "Ga", "Ga", "Ga", "Ga", "Ga", "N", "N", "N", "N", "N", "N", "N", "Ga", "Ga", "Ga", "Ga", "Ga", "Ga", "Ga", "N", "N", "N", "N", "N", "N", "N", "Ga", "Ga", "Ga", "Ga", "Ga", "Ga", "Ga", "N", "N", "N", "N", "N", "N", "N", "Ga", "Ga", "Ga", "Ga", "Ga", "Ga", "Ga", "N", "N", "N", "N", "N", "N", "N", "Y", "Y", "Y", "Se", "Se", "Se", "Se", "Y", "Y", "Y", "Y", "Se", "Se", "Se", "Se", "Y", "Y", "Y", "Y", "Se", "Se", "Se", "Se"], "cartesian_positions_angstrom": [[2.224, 5.278, -14.853], [-0.977, 2.41, -14.887], [-4.988, 3.819, -14.924], [-1.738, 6.727, -14.779], [-2.586, 4.359, -13.289], [4.536, 5.719, -13.171], [1.403, 2.94, -13.312], [0.674, 7.074, -13.173], [1.75, 4.937, -11.0], [-1.398, 2.762, -11.025], [-2.405, 6.116, -10.718], [-5.003, 4.205, -11.075], [3.336, 3.544, -10.239], [0.399, 0.599, -10.291], [-0.064, 4.164, -10.174], [-3.12, 3.791, -10.135], [0.023, 3.815, -8.247], [3.238, 3.654, -8.246], [-3.197, 3.703, -8.21], [-1.565, 2.785, -7.547], [1.582, 2.794, -7.549], [-3.22, 5.491, -7.417], [-1.56, 0.901, -7.772], [3.205, 5.494, -7.5], [-4.796, 2.785, -7.533], [0.046, 5.559, -7.42], [1.597, 6.477, -8.416], [-1.572, 6.423, -8.075], [-6.457, 3.673, -7.978], [0.004, -0.024, -7.28], [-4.774, 2.754, -5.56], [-3.206, 5.516, -5.501], [-1.58, 2.794, -5.519], [0.021, 5.538, -5.518], [0.013, -0.022, -5.381], [1.592, 2.786, -5.557], [3.16, 5.508, -5.528], [-6.352, 3.704, -4.871], [3.176, 3.683, -4.864], [-3.184, 3.667, -4.875], [-1.598, 6.414, -4.837], [-1.612, 0.934, -4.876], [0.007, 3.686, -4.873], [1.603, 6.458, -4.861], [-6.377, 3.682, -2.917], [3.188, 3.682, -2.917], [-3.188, 3.682, -2.917], [-1.594, 6.443, -2.917], [-1.594, 0.92, -2.917], [0.0, 3.682, -2.917], [1.594, 6.443, -2.917], [-4.783, 2.761, -2.277], [-3.188, 5.522, -2.277], [-1.594, 2.761, -2.277], [0.0, 5.522, -2.277], [0.0, 0.0, -2.277], [1.594, 2.761, -2.277], [3.188, 5.522, -2.277], [-4.783, 2.761, -0.32], [-3.188, 5.522, -0.32], [-1.594, 2.761, -0.32], [0.0, 5.522, -0.32], [0.0, 0.0, -0.32], [1.594, 2.761, -0.32], [3.188, 5.522, -0.32], [-6.377, 3.682, 0.32], [3.188, 3.682, 0.32], [-3.188, 3.682, 0.32], [-1.594, 6.443, 0.32], [-1.594, 0.92, 0.32], [0.0, 3.682, 0.32], [1.594, 6.443, 0.32], [-6.377, 3.682, 2.277], [3.188, 3.682, 2.277], [-3.188, 3.682, 2.277], [-1.594, 6.443, 2.277], [-1.594, 0.92, 2.277], [0.0, 3.682, 2.277], [1.594, 6.443, 2.277], [-4.783, 2.761, 2.917], [-3.188, 5.522, 2.917], [-1.594, 2.761, 2.917], [0.0, 5.522, 2.917], [0.0, 0.0, 2.917], [1.594, 2.761, 2.917], [3.188, 5.522, 2.917], [-4.787, 2.754, 4.866], [-3.18, 5.524, 4.866], [-1.587, 2.763, 4.861], [0.0, 5.523, 4.862], [-0.002, -0.006, 4.86], [1.59, 2.77, 4.866], [3.184, 5.529, 4.86], [-6.385, 3.685, 5.493], [3.194, 3.689, 5.494], [-3.185, 3.675, 5.494], [-1.584, 6.444, 5.525], [-1.594, 0.921, 5.504], [-0.004, 3.692, 5.525], [1.589, 6.435, 5.524], [-6.4, 3.695, 7.429], [3.21, 3.698, 7.43], [-3.186, 3.658, 7.43], [-1.594, 0.922, 7.442], [1.561, 6.426, 7.481], [0.002, 3.72, 7.482], [-1.563, 6.425, 7.482], [1.612, 2.779, 8.038], [-3.183, 5.502, 8.038], [-4.805, 2.769, 8.034], [3.197, 5.543, 8.109], [-1.582, 2.746, 8.107], [6.357, 5.522, 8.109], [0.0, 5.524, 8.231], [1.66, 2.825, 9.953], [-3.169, 5.44, 9.954], [-4.868, 2.789, 9.947], [3.126, 5.555, 10.044], [-1.537, 2.803, 10.041], [-1.588, 8.214, 10.044], [-0.001, 5.523, 10.35], [3.24, 3.699, 10.641], [-3.203, 3.633, 10.631], [-6.411, 3.721, 10.64], [0.069, 3.591, 10.778], [-1.708, 6.431, 10.783], [1.638, 6.551, 10.782], [-1.594, 0.925, 11.047], [4.541, 4.238, 12.372], [0.433, 1.813, 12.364], [-3.401, 2.239, 12.361], [-4.746, 4.63, 13.951], [-0.989, 3.29, 14.237], [-1.456, 7.572, 14.256], [2.512, 5.814, 14.291], [-5.472, 2.407, 15.826], [-2.409, 5.145, 15.841], [1.607, 3.59, 15.826], [-1.541, 0.991, 15.933], [0.024, 5.554, 17.369], [3.974, 4.168, 17.414], [-3.151, 2.854, 17.413], [0.854, 1.388, 17.4], [-4.789, 4.611, 18.972], [-0.753, 3.172, 18.974], [-1.591, 7.483, 18.997], [2.453, 6.073, 18.986], [-2.358, 5.12, 20.618], [1.665, 3.748, 20.622], [-5.543, 2.327, 20.595], [-1.571, 0.955, 20.62]]}}], "notes_on_the_results": {"notes": ["the relaxation of cell 1 stopped before it had settled, so those values aren't a fully relaxed interface's", "at electron barriers under 0.29 eV the Fermi level is inside r²SCAN's own conduction band, whose electrons may hold the barrier up", "the search could add or remove atoms at the chemical potentials given, as if from a reservoir, and the interface energy includes what that gained; had the two crystals been their only source, with pure elements left over, the same cells would give 1.35 J/m², or less if those elements reacted in turn"]}, "run_times": ["structure search with the learned potential PET-MAD, 2 runs (151 to 186 atoms): 654 to 738 s each on 16 vCPUs (AMD EPYC).", "r²SCAN relaxation in our DFT code (151 atoms): 739 s on 16 vCPUs (AMD EPYC).", "r²SCAN single point in our DFT code (151 atoms): 759 s on 16 vCPUs (AMD EPYC)."]}